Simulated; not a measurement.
{"property": "formation energy and charge levels of a defect in a 2D semiconductor or insulator", "host": "monolayer PtSe₂ (1T)", "formula": "PtSe2", "defect": "Au on a site of Se", "symbol": "Au_Se", "series": ["Atoms on a site of Se, in monolayer PtSe₂, with what is put in changing", "Monolayers with Au on the site of an anion, with the host changing"], "method": "Plane-wave PAW DFT in our DFT code, on a free-standing monolayer that repeats only in its plane, with no symmetry and no vibrations. r²SCAN+rVV10 made 49 rough relaxations in a cell of 36 sites at one k-point, from different sites, remade bonds, random moves and net spins, and from the lowest neutral shapes among 120 relaxations in the learned potential PET-MAD and in another. r²SCAN+rVV10 relaxed the lowest few at each charge in the main cell of 75 sites at Γ, and HSE06, which has no dispersion here, relaxed the lowest few of those, and each charge's shape at the next. r²SCAN+rVV10 also tried HSE06's lowest. rev-vdW-DF2 relaxed only r²SCAN+rVV10's lowest, or failing that HSE06's. Each of these three functionals has its own lattice, which is held. Forces were brought under 0.025 eV/Å. The charges from −2 to +2 were tried. The screened hybrid is a single point on HSE06's structure. It is r²SCAN with a share of exact exchange that follows the sheet's calculated screening, from 6% at short range to 100% at long range. Spin–orbit coupling is only in the values that name it, which are single points with any moment along the normal. Each listed charge's lowest state in the main cell was tested by our DFT code's search for lower electronic states. A charged cell is corrected to a lone defect by our own form of the dielectric-slab correction (after Komsa and others, Phys. Rev. X 4, 031044), with r²SCAN+rVV10's static polarisabilities and the far atoms' potentials.", "lab_check_and_known_error": "This kind missed its lab check for levels, sites and ionisation energies, and passed it for the type of doping. The levels were measured by tunnelling in Mo and W dichalcogenides on substrates, while these sheets are free, and are themselves uncertain by 0.1 to 0.35 eV. With spin–orbit shifts added, HSE06's one-electron levels missed 21 measured depths by 0.30 eV on average (14% of the gap, against a mark of 10%), mostly by being shallower, and ordered 87% of clearly different pairs rightly. Its charge transition levels missed 12 by 0.29 eV (15%), the screened hybrid's by 0.27 (14%), and both ordered only 55% rightly. HSE06 had the measured type of doping in 24 of 26 cases, and the site, shape or spin in 10 of 14, some of them measured on thicker crystals, and two hosts' ionisation energies missed by 3% on average. Before doubtful measurements were set aside those were 25 of 29, 10 of 15 and, for three hosts, 6%. No formation energy was checked against a measurement. In r²SCAN+rVV10, and mostly in Mo and W dichalcogenides, a cell about twice as large moved formation energies and levels by 0.02 eV on average (under 1% of the mean energy or gap), though a shallow carrier's can move by 0.2. In that functional VASP repeated 49 formation energies to 0.02 eV on average (0.7% of their mean size), and 99 levels to under 0.01 eV (0.3% of the gap). In 59 cases from across this kind, a search with three times the starts found an HSE06 state that was over 0.1 eV lower (4% of a typical gap) at 10 of 195 charges, by up to 0.85 eV, though at none in a Mo or W dichalcogenide.", "definitions": "A defect counts as named while its guests stay near their sites and no other atom leaves its own by most of a bond. Other defects of the same atoms, such as swaps, weren't searched in full. Charge transition levels are thermodynamic, between the lowest shapes and spins found at each charge, and include the weakly screened energy of charging a sheet in vacuum. Of the band gaps, only the screened hybrid's and G₀W₀'s have that energy too, so a level just beyond another method's edge (a negative depth) can be inside a free sheet's gap. The screened hybrid's depths can be a few tenths of an eV too large, as its gap is mostly wider than G₀W₀'s and lacks spin–orbit coupling. A substrate or a dielectric would narrow the gap, and make donors and acceptors shallower. A carrier spreads over the cell if its mean weight on the outer half of the atoms is over 60% of that on all. A charge that is only such a carrier isn't counted, and a method that doesn't hold a charge has no value for its levels. A defect that is positive at mid-gap acts as a donor, and one that is negative as an acceptor, while a neutral one may still be a deep trap. There two charges are given where a level lies within 0.1 eV, and a neutral defect's spread carrier counts as given up. The screening length is 2π times the in-plane polarisability. One-electron levels are Kohn–Sham eigenvalues above that method's valence band, aligned by the far atoms with no charge correction. They're among the ten bands on either side of the last filled one, less those that spread over the cell. Without spin or spin–orbit coupling each holds two electrons. HSE06's solid reservoirs have r²SCAN+rVV10's cells, which are scaled to its own minimum unless they hold layers, chains or molecules. In a limit that is rich in one of the host's elements, the monolayer sets the other's, and no further compound is considered. A method in which the monolayer is unstable against its elements has no such limits. Heights count from the bent sheet, and nearest atoms are in Å from the defect's middle, with z along the normal. Moments are Hirshfeld's. A small v is a vacancy.", "notes": ["HSE06 suits metals poorly, so its formation energies that rest on metallic Pt are less sure, though the levels don't rest on that. In HSE06, r²SCAN+rVV10 and rev-vdW-DF2 that metal has a cohesion of about 4.9, 6.1 and 5.9 eV an atom.", "At the charge +2, r²SCAN+rVV10 didn't hold a further hole at the defect.", "In HSE06 the level to the charge -2 lies well inside the conduction band, and isn't listed."], "host_values": {"lattice_constants_Å": {"HSE06": [3.692], "r²SCAN+rVV10": [3.684], "rev-vdW-DF2": [3.719]}, "bonds_in_HSE06_Å": {"Pt–Se": [2.5]}, "band_gap_eV": {"HSE06": 1.98, "screened hybrid": 2.47, "r²SCAN+rVV10": 1.57, "rev-vdW-DF2": 1.3, "r²SCAN+rVV10 with spin–orbit coupling": 1.4, "G₀W₀ from r²SCAN, on HSE06's structure": 2.35}, "valence_band_from_the_vacuum_eV": {"HSE06": -6.13, "screened hybrid": -6.44, "r²SCAN+rVV10": -5.95, "rev-vdW-DF2": -5.86, "r²SCAN+rVV10 with spin–orbit coupling": -5.75}, "static_screening_length_in_r²SCAN+rVV10_Å": 45.9, "formation_energy_eV_per_formula_unit": {"HSE06": -1.55, "r²SCAN+rVV10": -1.06, "rev-vdW-DF2": -0.88}}, "formation_energy_when_neutral_eV": {"caution": "Some of these results are doubtful; see the notes after them.", "from fcc Au and solid Se (P3_121)": {"HSE06": 2.17, "r²SCAN+rVV10": 2.24, "rev-vdW-DF2": 1.96}, "on the two limits": "They are lower bounds, since a guest's own compounds with the host's elements may form first, which can raise them by several eV.", "Pt-rich, with Au from fcc Au": {"HSE06": 1.39, "r²SCAN+rVV10": 1.71, "rev-vdW-DF2": 1.52}, "Se-rich, with Au from fcc Au": {"HSE06": 2.17, "r²SCAN+rVV10": 2.24, "rev-vdW-DF2": 1.96}, "notes_on_the_results": {"caution": ["The defect overlaps its images, so this value depends on the cell's size. In r²SCAN+rVV10 it moves by +0.20 eV from Γ to the zone's boundary."]}}, "charge_with_the_Fermi_level_at_mid_gap": {"HSE06": "+1 or 0", "screened hybrid": "+1 or 0", "r²SCAN+rVV10": "+1 or 0", "rev-vdW-DF2": "+1 or 0"}, "charges_stable_within_the_gap": {"HSE06": [1, 0, -1], "screened hybrid": [1, 0, -1]}, "charge_transition_levels": [{"transition": "(+1/0)", "from_the_vacuum_eV": {"HSE06": -5.12, "screened hybrid": -5.14, "r²SCAN+rVV10": -5.11, "rev-vdW-DF2": -5.14, "r²SCAN+rVV10 with spin–orbit coupling": -5.16}, "above_the_valence_band_eV": {"HSE06": 1.01, "screened hybrid": 1.3, "r²SCAN+rVV10": 0.84, "rev-vdW-DF2": 0.72, "r²SCAN+rVV10 with spin–orbit coupling": 0.59}, "below_the_conduction_band_eV": {"HSE06": 0.97, "screened hybrid": 1.17, "r²SCAN+rVV10": 0.73, "rev-vdW-DF2": 0.58, "r²SCAN+rVV10 with spin–orbit coupling": 0.81}}, {"transition": "(0/-1)", "from_the_vacuum_eV": {"HSE06": -4.41, "screened hybrid": -4.41, "r²SCAN+rVV10": -4.37, "rev-vdW-DF2": -4.41, "r²SCAN+rVV10 with spin–orbit coupling": -4.32}, "above_the_valence_band_eV": {"HSE06": 1.72, "screened hybrid": 2.03, "r²SCAN+rVV10": 1.58, "rev-vdW-DF2": 1.45, "r²SCAN+rVV10 with spin–orbit coupling": 1.43}, "below_the_conduction_band_eV": {"HSE06": 0.26, "screened hybrid": 0.44, "r²SCAN+rVV10": -0.01, "rev-vdW-DF2": -0.15, "r²SCAN+rVV10 with spin–orbit coupling": -0.03}}], "agreement_of_the_methods": "HSE06, r²SCAN+rVV10 and rev-vdW-DF2 agree on the sign of the formation energy from the elements, and span 0.28 eV, or 13% of the largest. HSE06, screened hybrid, r²SCAN+rVV10 and rev-vdW-DF2 agree on its charge at mid-gap, though a level lies close to there. From the vacuum, the 4 functionals' (+1/0) levels span 0.03 eV, or 2% of HSE06's gap. From the vacuum, the 4 functionals' (0/-1) levels span 0.04 eV, or 2% of HSE06's gap.", "states": [{"charge": 1, "method": "HSE06", "net_spin_μB": 0, "structure": "One Au lies 0.25 Å outwards from a site of Se, with 3 Pt at 2.64 Å.", "Bader_charges_e": ["Au +0.02"], "one_electron_levels_in_the_gap_eV": {"HSE06": ["1.61 (×2): empty, 52% on Se, 37% on Pt, 11% on Au"], "r²SCAN+rVV10 with spin–orbit coupling": ["0.90 (×2): empty", "1.14 (×2): empty", "1.39 (×2): empty"]}, "charge_correction_eV": 0.75, "nearest_atoms": ["Au 0.00 0.00 1.53", "Pt 0.00 -2.12 -0.03", "Pt -1.84 1.06 -0.04", "Pt 1.84 1.06 -0.04", "Se 1.84 -1.07 -1.34", "Se -1.84 -1.07 -1.34", "Se 0.00 2.13 -1.34", "Se -3.66 -0.01 1.30", "Se -1.82 3.17 1.30", "Se 1.83 -3.16 1.30", "Se 3.66 -0.01 1.30", "Se 1.82 3.17 1.30", "Se -1.83 -3.16 1.30"]}, {"charge": 0, "method": "HSE06", "net_spin_μB": 1, "structure": "One Au lies 0.27 Å outwards from a site of Se, with 3 Pt at 2.63 (×2) and 2.70 Å.", "largest_moments_μB": ["Se 0.31", "Pt 0.28", "Au 0.09"], "Bader_charges_e": ["Au +0.01"], "one_electron_levels_in_the_gap_eV": {"HSE06": ["1.01: up, filled, 55% on Se, 34% on Pt, 11% on Au", "1.65: up, empty, 52% on Se, 37% on Pt, 11% on Au", "1.74: down, empty, 52% on Se, 38% on Pt, 11% on Au", "1.88: down, empty, 53% on Se, 38% on Pt, 9% on Au"], "r²SCAN+rVV10 with spin–orbit coupling": ["0.84: filled", "1.11: empty", "1.15: empty", "1.32: empty"]}, "nearest_atoms": ["Au 0.00 0.00 1.56", "Pt -1.84 1.06 0.00", "Pt 1.84 1.06 0.00", "Pt 0.00 -2.17 -0.05", "Se -1.83 -1.07 -1.31", "Se 1.83 -1.07 -1.31", "Se 0.00 2.11 -1.29", "Se 3.65 -0.05 1.31", "Se -3.65 -0.05 1.31", "Se -1.83 3.17 1.32", "Se 1.83 3.17 1.32", "Se 1.82 -3.24 1.26", "Se -1.82 -3.24 1.26"]}, {"charge": -1, "method": "HSE06", "net_spin_μB": 2, "structure": "One Au lies 0.27 Å outwards from a site of Se, with 3 Pt at 2.67 Å.", "largest_moments_μB": ["Pt 0.24", "Pt 0.24", "Pt 0.24", "Se 0.24", "Se 0.24", "Se 0.24", "Au 0.18"], "Bader_charges_e": ["Au +0.01"], "one_electron_levels_in_the_gap_eV": {"HSE06": ["1.08 (×2): up, filled, 55% on Se, 34% on Pt, 11% on Au", "0.03: down, filled, 76% on Se, 13% on Pt, 10% on Au"], "r²SCAN+rVV10 with spin–orbit coupling": ["0.88: filled", "1.07: filled", "1.28: empty"]}, "charge_correction_eV": 0.72, "nearest_atoms": ["Au 0.00 0.00 1.56", "Pt -1.86 1.08 -0.02", "Pt 1.86 1.08 -0.02", "Pt 0.00 -2.15 -0.02", "Se 1.83 -1.05 -1.29", "Se 0.00 2.11 -1.29", "Se -1.83 -1.05 -1.29", "Se 1.84 -3.19 1.28", "Se -1.85 3.19 1.28", "Se 3.68 0.01 1.28", "Se 1.85 3.19 1.28", "Se -1.84 -3.19 1.28", "Se -3.68 0.01 1.28"], "next_states_found": [{"higher_by_eV": {"HSE06": 0.11}, "net_spin_μB": 0, "structure": "One Au lies 0.29 Å outwards and 0.06 Å sideways from a site of Se, with 3 Pt at 2.62 and 2.70 (×2) Å. Its moments are opposed (a broken-symmetry state), so this isn't a true gap between multiplets."}, {"higher_by_eV": {"HSE06": 0.18}, "net_spin_μB": 0, "structure": "One Au lies 0.32 Å outwards and 0.16 Å sideways from a site of Se, with 3 Pt at 2.62 (×2) and 2.74 Å. Of the host's atoms, these have drawn apart: Pt–Se from 2.50 to 3.15 Å."}]}], "run_times": ["r²SCAN+rVV10 single point in our DFT code (36 atoms): 16 s on 4 vCPUs (AMD EPYC).", "r²SCAN+rVV10 rough relaxations of the search, up to eight in turn, in our DFT code, 13 runs (36 atoms): 80 to 4,928 s each on 4 vCPUs (AMD EPYC, Intel Xeon).", "relaxations with a learned potential, and not DFT (36 atoms): 7 s on one shared H100.", "relaxations with the learned potential PET-MAD, and not DFT (36 atoms): 54 s on 16 vCPUs (Intel Xeon).", "r²SCAN+rVV10 single point in our DFT code, 6 runs (75 atoms): 33 to 150 s each on 16 vCPUs (AMD EPYC, Intel Xeon).", "r²SCAN+rVV10 relaxation in our DFT code, 6 runs (75 atoms): 93 to 309 s each on 16 vCPUs (AMD EPYC, AMD EPYC 9755, Intel Xeon).", "HSE06 single point in our DFT code (75 atoms): 15 s on one H200.", "HSE06 relaxation in our DFT code, 3 runs (75 atoms): 108 to 610 s each on 16 vCPUs (AMD EPYC, Intel Xeon).", "HSE06 relaxation in our DFT code, 5 runs (75 atoms): 16 to 33 s each on one H100.", "HSE06 search for a lower electronic state in our DFT code, 4 runs (75 atoms): 29 to 42 s each on one H100.", "r²SCAN+rVV10 search for a lower electronic state in our DFT code, 4 runs (75 atoms): 237 to 839 s each on 16 vCPUs (Intel Xeon).", "screened hybrid single point in our DFT code (75 atoms): 23 s on one H200.", "screened hybrid single point with a search for a lower electronic state in our DFT code, 4 runs (75 atoms): 39 to 95 s each on one H100.", "rev-vdW-DF2 single point in our DFT code (75 atoms): 21 s on 16 vCPUs (AMD EPYC).", "rev-vdW-DF2 relaxation with a search for a lower electronic state in our DFT code, 4 runs (75 atoms): 82 to 317 s each on 16 vCPUs (AMD EPYC, Intel Xeon).", "r²SCAN+rVV10 spin–orbit single point in our DFT code (75 atoms): 12 s on one H100.", "r²SCAN+rVV10 spin–orbit single point with a search for a lower electronic state in our DFT code, 4 runs (75 atoms): 22 to 130 s each on one H100."]}